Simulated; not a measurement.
{"formula": "HfZr2Ni3PdAs4", "space_group": "Pm", "property": "plasma frequency and Fermi velocity", "method": {"name": "r²SCAN", "program": "The DFT code and BoltzTraP2 26.3.1", "known_error": "In our tests on 28 metals, its plasma frequencies missed the measured ones by 13% in the median and were mostly too high, most of all in the magnets Fe and FeSn, at 1.7 and 2.6 times the measured."}, "notes": ["BoltzTraP2 interpolated the bands from 819 irreducible k-points. The sums over the Fermi surface are at 300 K, without spin–orbit coupling. The plasma frequency is Drude's, unscreened. All electrons are taken to have one mean free path λ, which isn't calculated. Correlations that make electrons heavier are left out."], "caution": "Some of these results are doubtful; see the notes after them.", "structure": {"cell": {"a": 6.441, "b": 3.832, "c": 7.401, "beta": 90.72}, "sites": [["Hf", "1a", 0, 0, 0], ["Zr", "1a", 0.4994, 0, 0.1353], ["Zr", "1b", 0.9433, 0.5, 0.6304], ["Ni", "1a", 0.6205, 0, 0.7593], ["Ni", "1b", 0.327, 0.5, 0.8722], ["Ni", "1b", 0.8281, 0.5, 0.2535], ["Pd", "1a", 0.097, 0, 0.38], ["As", "1a", 0.2484, 0, 0.6998], ["As", "1a", 0.6985, 0, 0.4454], ["As", "1b", 0.2162, 0.5, 0.1867], ["As", "1b", 0.7051, 0.5, 0.9377]], "relaxed_in": "r²SCAN", "starting_structure": "a calculated one from the Open Quantum Materials Database"}, "values": {"plasma_frequency_eV": 1.04, "rms_fermi_velocity_1e5_m_per_s": 2.52, "resistivity_times_mean_free_path_1e-16_ohm_m2": 122, "lowest_plasma_frequency_eV": 0.86, "highest_plasma_frequency_eV": 1.14, "resistivity_times_mean_free_path_along_best_axis_1e-16_ohm_m2": 96.5, "resistivity_times_mean_free_path_along_worst_axis_1e-16_ohm_m2": 180}, "ground_state": {"method": "r²SCAN", "program": "dft", "energy_above_hull_meV_per_atom": 49, "magnetic_order": "none"}, "notes_on_the_results": {"notes": ["The plasma frequency is 1.14 eV along b, 1.10 at 2° from [101] and 0.86 at 6° from [10−1], with a root mean square of 1.04. On their own k-mesh, these sums have 0.11 states per eV and atom at the Fermi level.", "The resistivity times λ is 96.5 × 10⁻¹⁶ Ω m² along b, 117 at 3° from [101] and 180 at 5° from [10−1], with a harmonic mean of 122.", "In this method it has few carriers, whose number rests on a slight overlap of the bands, so these figures are only rough."]}, "run_times": {"this_property": ["r²SCAN single point with band energies, 5 runs (11 atoms, 240 k-points): from 11 s (bands at 120 k-points) to 85 s (bands at 320 k-points) on 16 vCPUs, summing to 3.6 min.", "BoltzTraP2, band interpolation and Boltzmann transport, 3 runs (11 atoms, 5 bands): from 4 s (120 irreducible k-points) to 7 s (819 irreducible k-points) on 4 vCPUs (AMD EPYC), summing to 15 s.", "Together these used 58 vCPU-minutes."]}}